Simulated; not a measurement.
{"formula": "Rb3K3Bi2", "space_group": "P3m1", "property": "Bader charges", "method": {"name": "r²SCAN+rVV10, with Bader's analysis of the density", "program": "our DFT code", "known_error": "In our tests on over 100 crystals, our DFT code's and VASP's mean charges of an element differed by 0.01 e in the median, and by about 0.3 e at most, in perchlorates, where our DFT code's match a calculation with all the electrons."}, "notes": ["A Bader charge is not an oxidation state: in a salt it's usually smaller, and in an alloy it also counts how the atoms share the space.", "Our own script averages the atoms' charges, and gives any maximum of the density on a bond between two like atoms of a non-metal or metalloid to those atoms.", "The values leave out spin–orbit coupling.", "The remaining notes are on the crystal's structure and ground state.", "Without spin–orbit coupling, the gap in r²SCAN+rVV10 of a compound of Pb, Bi or Po can be far wider than the real one, as it is in PbTe and Bi₂Te₃.", "With spin–orbit coupling a gap in r²SCAN+rVV10 is usually too narrow, so it needn't be nearer the real one than the gap without."], "values": {"mean_charges_e": {"Rb": 0.65, "K": 0.7, "Bi": -2.03}, "mean_basin_volumes_Å3": {"Rb": 36.6, "K": 29.3, "Bi": 88.2}}, "structure": {"cell": {"a": 6.342, "c": 10.921}, "sites": [["Rb", "1a", 0, 0, 0], ["Rb", "1a", 0, 0, 0.4849], ["Rb", "1b", "1/3", "2/3", 0.6586], ["K", "1b", "1/3", "2/3", 0.3241], ["K", "1c", "2/3", "1/3", 0.1628], ["K", "1c", "2/3", "1/3", 0.8252], ["Bi", "1b", "1/3", "2/3", -0.0025], ["Bi", "1c", "2/3", "1/3", 0.4911]], "relaxed_in": "r²SCAN+rVV10", "starting_structure": "a calculated one from the Open Quantum Materials Database"}, "ground_state": {"method": "r²SCAN+rVV10", "program": "our DFT code", "energy_above_hull_meV_per_atom": 35, "magnetic_order": "none"}, "notes_on_the_results": {"notes": ["The remaining notes are on the crystal's structure and ground state.", "Spin–orbit coupling takes the ground state's density of states at the Fermi level from 0.00 to 1.03 per eV per atom."]}, "run_times": {"this_property": ["Our DFT code, r²SCAN+rVV10 single point with Bader charges (8 atoms, 144 k-points): 41 s on 4 vCPUs (Intel Xeon)."]}}